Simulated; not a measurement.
{"formula": "La2Sb2O7", "space_group": "P1", "property": "elastic stiffness", "method": {"name": "r²SCAN, from the stresses under strains of about 1% with the atoms relaxed, at 0 K", "program": "dft", "known_error": "In our tests of r²SCAN on semiconductors and insulators without moments, the bulk modulus was typically 6% from the measured one (167 crystals), and the shear modulus 4%, mostly too high (57)."}, "notes": ["The constants are the independent ones, in Voigt's notation, with x along a and y in the plane of a and b.", "The first three moduli are a polycrystal's, as Hill's means of Reuss's and Voigt's bounds, and they give the sound speeds and the Debye temperature. The hydrostatic bulk modulus is a single crystal's, in the limit of zero pressure. The minimum conductivity is Cahill's estimate of what vibrations alone would carry in the same solid fully disordered, at high temperature, and isn't the crystal's.", "An elastically stable crystal can still have unstable vibrations.", "The values leave out spin–orbit coupling.", "The remaining notes are on the crystal's structure and ground state.", "The gap in r²SCAN is typically 20 to 30% too narrow, by our tests."], "values": {"bulk_modulus_GPa": 99.2, "shear_modulus_GPa": 55.7, "young_modulus_GPa": 141, "poisson_ratio": 0.26, "elastically_stable": true, "elastic_constants_GPa": {"C11": 227, "C12": 65.4, "C13": 53.5, "C22": 157, "C23": 62.0, "C33": 159, "C44": 52.5, "C55": 53.8, "C66": 57.5, "C14": -2.3, "C15": -7.6, "C16": -2.9, "C24": -5.4, "C25": -5.7, "C26": -5.8, "C34": 2.9, "C35": -0.5, "C36": 1.5, "C45": -4.6, "C46": -5.4, "C56": 6.5}, "density_g_per_cm3": 6.33, "hydrostatic_bulk_modulus_GPa": 97.7, "bulk_modulus_bounds_GPa": [97.7, 101], "shear_modulus_bounds_GPa": [54.4, 56.9], "universal_anisotropy_index": 0.26, "bulk_over_shear_modulus": 1.78, "young_moduli_along_x_y_z_GPa": [194, 122, 129], "linear_compressibilities_along_x_y_z_per_TPa": [2.39, 3.85, 3.99], "longitudinal_sound_speed_km_per_s": 5.23, "transverse_sound_speed_km_per_s": 2.97, "mean_sound_speed_km_per_s": 3.3, "debye_temperature_K": 397, "minimum_lattice_thermal_conductivity_W_per_m_K": 1.0}, "structure": {"cell": {"a": 3.983, "b": 6.717, "c": 6.723, "alpha": 67.55, "beta": 89.4, "gamma": 89.16}, "sites": [["La", "1a", 0, 0, 0], ["La", "1a", 0.4742, 1.0133, 0.4867], ["Sb", "1a", 0.6052, 0.5113, 0.0376], ["Sb", "1a", 0.9685, 0.5197, 0.5273], ["O", "1a", 0.4677, 0.536, 0.5284], ["O", "1a", 0.4955, 0.077, 0.125], ["O", "1a", 0.5267, 0.8167, 0.8637], ["O", "1a", 0.9572, 0.4474, 0.8488], ["O", "1a", 0.9695, 0.5961, 0.2044], ["O", "1a", 0.9776, 0.8335, 0.4511], ["O", "1a", 0.978, 0.2077, 0.5879]], "relaxed_in": "r²SCAN", "starting_structure": "a calculated one from the Alexandria database"}, "ground_state": {"method": "r²SCAN", "program": "dft", "energy_above_hull_meV_per_atom": 76, "magnetic_order": "none"}, "run_times": {"this_property": ["r²SCAN relaxation in a fixed cell for the elastic constants, 13 runs (11 atoms, 120 k-points): from 16 s (3 steps) to 33 s (9 steps) on 16 vCPUs (AMD EPYC), summing to 5.6 min."]}}